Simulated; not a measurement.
{"formula": "SrCuO2", "space_group": "P4/mmm", "property": "dielectric response", "method": {"name": "PBEsol+U (U = 7 eV on Cu) perturbation theory, at 0 K, in its magnetic order", "program": "dft", "known_error": "In our tests of PBEsol on magnetic insulators, nearly all with a U, the electronic permittivity was typically 17% above the measured one (17 crystals, whose mean errors ran from 5 to 40%), and the static one typically 15% off, mostly too high, and at worst by about 43% (19, many measured at room temperature)."}, "notes": ["The indices and the reflectance, at normal incidence, hold well below the gap and above the vibrations, and the polarisability is by Clausius and Mossotti's relation. A single permittivity is a mean over directions, and the single index and the reflectance follow from the mean electronic permittivity. The principal indices are listed lowest first, and the birefringence is their spread.", "Tensors have x along a and y in the plane of a and b, and a Born tensor is that of the atom at its site's listed position, with a row for each direction of the field.", "The listed frequencies are harmonic, at Γ and transverse, with each degenerate set given once. Stability away from Γ wasn't calculated.", "The remaining notes are on the crystal's structure and ground state.", "r²SCAN can choose the wrong magnetic order, or give one to a crystal that really has none."], "caution": "Some of these results are doubtful; see the notes after them.", "structure": {"cell": {"a": 3.91, "c": 3.444}, "sites": [["Sr", "1a", 0, 0, 0], ["Cu", "1d", 0.5, 0.5, 0.5], ["O", "2e", 0, 0.5, 0.5]], "relaxed_in": "r²SCAN", "starting_structure": "a guess, made by putting other elements into another crystal's structure, and relaxing or resizing it with learned potentials"}, "values": {"static_permittivity": 17.1, "electronic_permittivity": 9.43, "ionic_permittivity": 7.64, "refractive_index": 3.07, "principal_refractive_indices": [2.024, 3.478, 3.478], "birefringence": 1.454, "reflectance_below_the_gap": 0.259, "electronic_polarisability_Å3_per_formula_unit": 9.18, "static_permittivity_tensor": [[19.5, 0, 0], [0, 19.5, 0], [0, 0, 12.3]], "electronic_permittivity_tensor": [[12.1, 0, 0], [0, 12.1, 0], [0, 0, 4.1]], "born_charges_e": [{"site": "Sr", "mean": 2.47, "tensor": [[2.23, 0, 0], [0, 2.23, 0], [0, 0, 2.95]]}, {"site": "Cu", "mean": 2.01, "tensor": [[2.91, 0, 0], [0, 2.91, 0], [0, 0, 0.23]]}, {"site": "O", "mean": -2.24, "tensor": [[-3.58, 0, 0], [0, -1.56, 0], [0, 0, -1.59]]}], "infrared_active_frequencies_cm-1": [146, 176, 249, 302, 515], "permittivity_that_each_adds": [0.94, 0.89, 1.78, 2.16, 1.86], "other_optical_frequencies_cm-1": [160], "highest_polar_longitudinal_frequency_cm-1": 578}, "measured": ["Measured on SrCuO2 (Cmcm): highest zone-centre phonon 580 cm⁻¹ (single crystal, polarized far-infrared reflectivity fit)."], "ground_state": {"method": "r²SCAN", "program": "dft", "energy_above_hull_meV_per_atom": 9, "magnetic_order": "antiferromagnetic"}, "notes_on_the_results": {"notes": ["In r²SCAN the gap is under 0.3 eV, so the crystal was relaxed again in PBEsol+U, with a U of 7 eV on Cu. These results are for that crystal, and the structure that is given is the one from which it began. The new cell is 0.9% smaller, and its gap on the k-mesh is 0.14 eV.", "The k-mesh may be coarse for the vibrations. It wasn't refined further, since a small error in their forces would change the static permittivity by under 4%.", "The least direct gap is only 0.73 eV in PBEsol+U, whose gaps are usually too narrow, so the electronic permittivity and the figures that grow with it may be too large. In our tests r²SCAN's ε∞ was 7% above measurement in GaAs, but 29% in Cu₂O, whose band edge has d states.", "Of the 7.64 that the ions add to the mean permittivity, 2.16 comes from the vibration at 302 cm⁻¹ (kinetic energy 88% O), 1.86 from that at 515 cm⁻¹ (87% O and 13% Cu) and 1.78 from that at 249 cm⁻¹ (81% O and 13% Cu). The lowest vibration that adds 0.1 or more is at 146 cm⁻¹ (53% Cu and 46% Sr), and adds 0.94. The polar vibrations' mean frequency, weighted by what each adds and taken over inverse squares, is 240 cm⁻¹.", "The lowest optical vibration's kinetic energy is 53% Cu and 46% Sr, and the highest one's 87% O and 13% Cu.", "With so narrow a gap the electronic permittivity can be far off.", "The structure's symmetry forbids piezoelectricity.", "A separate calculation in HSE06, on the structure that is given, gave a mean electronic permittivity of 4.94. HSE06 was usually the nearer to measurement in our tests on magnets, so this record's electronic permittivity and indices may be too high by more than its known error says. But with so narrow a gap HSE06's can be far off too.", "The remaining notes are on the crystal's structure and ground state.", "The crystal's relaxation began in space group C2/m with 8 atoms in the primitive cell, and ended within 0.03 Å of the higher symmetry of space group P4/mmm.", "The crystal lies 9 meV per atom above another structure of this formula, one from the Materials Project in space group Cmcm.", "Without a U, the gap in r²SCAN of a compound with moments on an open d shell can be several times too narrow."]}, "run_times": {"this_property": ["PBEsol+U single point, 7 runs (spin-polarised): from 6 s (16 atoms, 48 k-points) to 18 s (16 atoms, 256 k-points) on 4 vCPUs, summing to 78 s.", "PBEsol+U search for the lowest filling of the orbitals, 2 runs (16 atoms, 3×3×3 k-mesh, spin-polarised, light settings): 5 to 8 s each on 4 vCPUs.", "PBEsol+U relaxation (16 atoms, 96 k-points, spin-polarised, 6 steps): 10 s on 16 vCPUs (AMD EPYC).", "PBEsol+U single point with band energies, 2 runs (8 atoms, 7×7×7 k-mesh, spin-polarised): 13 s (bands at 46 k-points) and 14 s (bands at 115 k-points) on 4 vCPUs.", "PBEsol+U DFPT Γ-point phonons, permittivity and Born charges with their ground state (8 atoms, 7×7×7 k-mesh, 11×11×11 k-mesh for the density and further k-points of its own for the field's response, spin-polarised): 76 s on 16 vCPUs (AMD EPYC).", "Together these used 31 vCPU-minutes."]}}